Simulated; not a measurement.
{"what": "The passage of one Hf atom through monolayer 1H-WSe₂ with a vacancy of one W and all its six Se neighbours.", "series": ["Metals through monolayer 1H-WSe₂ with a vacancy of one W and all its six Se neighbours (the metal changes)", "Hf through openings in monolayer 1H-WSe₂ (the opening changes)"], "method": "Plane-wave PAW DFT in our DFT code, with a smooth cutoff about 450 eV, Gaussian smearing of 0.01 eV, a dipole correction and a search for lower electronic states at each minimum and top. Structures, and every value that names no other method, are from r²SCAN+rVV10 on Γ alone, at its own lattice constant. The values of HSE06+rVV10, rev-vdW-DF2, RPBE are single points at those structures, and not their own minima or saddles. HSE06's rVV10 has our DFT code's own fitted damping. RPBE has no dispersion. Each value under energies includes the change that r²SCAN+rVV10 gave on a Γ-centred 3×3 k-mesh. The periodic cell is neutral, with one guest, and the sheet free-standing, with no substrate, metal film or field. Energies are static, with no zero-point or thermal terms, and with collinear spin and no spin–orbit coupling.", "search": "The learned potential PET-MAD-S 1.6 proposed the structures: it dropped the atom on up to ten spots of each face (or of one, where they're alike) and put it at 16 random places in the sheet, all within 3.9 Å of the defect's middle. The minima and tops given here were then relaxed in r²SCAN+rVV10, with every atom free and the cell fixed, the tops by a climbing elastic band. The atom was also dropped into the widest channel, and straight over the potential's best landing, in r²SCAN+rVV10 itself. The path is the lowest over all those hops, which may be joined through copies by symmetry. Hops that looked far lower than the highest weren't climbed. No path was tried on which the atom stays behind in place of one of the sheet's, so a lower route may exist. The landings and the path were chosen on the coarser k-mesh. In choosing the deepest minimum, three more within 0.15 eV of the lowest were also compared on the finer one.", "lab_check": "The barriers are unchecked, as we found no measured one for a metal's passage through a known opening. Against related measurements, mostly on supported sheets or bulk crystals, r²SCAN+rVV10 missed two of our marks. Taking a top under the free atom's energy plus 0.3 eV as passable, it gave 4 of 5 reported outcomes (3 of them inferred with DFT's help), but not the only one that was blocked, Au at bilayer silica. For K on graphene it gave a binding 46% (0.46 eV) stronger, and a height just over 7% lower, than those on graphite, against marks of 25% and 7%. It met our marks on 6 bond lengths in graphene's holes (1.2% off on average; 4 are EXAFS fits of N-doped carbon powders) and on adatoms' sites and magnetism (5 of 6 right, but not Co's site).", "known_errors": "The search can miss a lower path or minimum. A second one, with other random starts and twice the effort, moved 5 of 58 random cases' barriers by over 0.1 eV: one down by 0.4 eV (53%), and four up by 8 to 14%. Another learned potential led DFT to a barrier over 0.1 eV lower in 2 of 27 (by 4 to 5%), and to such a deeper minimum in 1 of 28 (by 7% of its binding). Cells about twice as large moved 10 barriers by 0.05 eV on average (1.5% of their mean, but 45% of the smallest), and their binding energies by up to 7%, though the cases that depend most on the k-mesh weren't among them. In 4 cases VASP, on the same structures, differed by up to 0.02 eV in the barrier (at most 8%) and up to 0.13 eV in the binding energy (29% of that one).", "definitions": "A minimum counts if the guest has pulled none of the sheet's atoms from its place and lies within 4.7 Å of the defect's axis, or else only where no other was found. A landing is the lowest such one that an atom dropped from that side relaxed into, which can lie within the sheet, or at which the proposed paths stopped at over 2.2 Å from the middle on that side, if the way from there has the same top. A barrier is the path's top over that landing, so it leaves out the energy to get away again afterwards. The binding energy is the free atom's and the empty sheet's, less that of the deepest minimum that counts, which needn't lie on the path. A height is over the sheet's middle plane, as that lies about the atom. The solid metal is hcp Hf.", "doubts": ["Some of these results are doubtful; see the notes after them."], "empty_sheet": {"cell": "W26Se48", "unstrained_lattice_constant_A": 3.299, "faces_are_alike": true, "widest_straight_channel_radius_to_the_nuclei_A": 3.27, "cell_moment_muB": {"r²SCAN+rVV10": 0.0, "HSE06+rVV10": 0.0, "rev-vdW-DF2": 0.0, "RPBE": 0.0}, "highest_filled_and_lowest_empty_level_from_the_upper_vacuum_eV": {"r²SCAN+rVV10": [-5.24, -4.92], "HSE06+rVV10": [-5.53, -4.79]}, "about": "This is the lowest form that was found from starts near the plain cut. One whose atoms have hopped to other sites could be lower.", "largest_move_as_the_opening_relaxed_A": 0.46}, "free_atom_moment_muB": {"r²SCAN+rVV10": 2.0, "HSE06+rVV10": 2.0, "rev-vdW-DF2": 2.0, "RPBE": 2.0}, "outcome": "A negative barrier means that those single points put the top's structure under the landing's, so that they show no barrier at that structure. In r²SCAN+rVV10 the opening holds the atom 6.7 eV more tightly than the perfect sheet does, not counting the sheet's own gain, so getting away costs more than passing.", "energies": {"barrier_from_above_eV": {"r²SCAN+rVV10": 0.1, "HSE06+rVV10": -0.13, "rev-vdW-DF2": 0.02, "RPBE": 0.11}, "top_over_the_free_atom_eV": {"r²SCAN+rVV10": -8.85, "HSE06+rVV10": -8.93, "rev-vdW-DF2": -8.67, "RPBE": -8.11}, "top_over_the_solid_metal_eV": {"r²SCAN+rVV10": -2.16}, "deepest_minimum_over_an_adatom_on_the_perfect_sheet_eV": {"r²SCAN+rVV10": -7.18, "HSE06+rVV10": -7.15, "rev-vdW-DF2": -7.05, "RPBE": -7.23}, "top_over_an_adatom_on_the_perfect_sheet_eV": {"r²SCAN+rVV10": -7.07, "HSE06+rVV10": -7.28, "rev-vdW-DF2": -7.03, "RPBE": -7.13}}, "landing_from_above": {"height_A": 0.63, "nearest_neighbours_A": {"Se": [2.66], "W": [3.01, 3.01, 3.12, 3.12, 3.12, 3.12]}, "guest_hirshfeld_moment_muB": 0.02, "guest_bader_charge_e": 1.54, "sheet_bonds_opened": ["Se–W from 2.66 to 3.98 Å"], "largest_move_of_a_sheet_atom_A": 1.18, "cell_moment_muB": {"r²SCAN+rVV10": 2.0, "HSE06+rVV10": 2.0, "rev-vdW-DF2": 2.0, "RPBE": 2.0}, "highest_filled_and_lowest_empty_level_from_the_upper_vacuum_eV": {"r²SCAN+rVV10": [-5.32, -5.12], "HSE06+rVV10": [-5.56, -5.14]}}, "top_of_the_path": {"height_A": -0.22, "nearest_neighbours_A": {"W": [3.07, 3.07, 3.07, 3.07, 3.07, 3.07]}, "guest_hirshfeld_moment_muB": 0.2, "guest_bader_charge_e": 1.35, "largest_move_of_a_sheet_atom_A": 0.25, "cell_moment_muB": {"r²SCAN+rVV10": 2.0, "HSE06+rVV10": 2.0, "rev-vdW-DF2": 2.0, "RPBE": 2.0}, "highest_filled_and_lowest_empty_level_from_the_upper_vacuum_eV": {"r²SCAN+rVV10": [-5.38, -5.2], "HSE06+rVV10": [-5.61, -5.17]}, "energy_of_bending_the_sheet_alone_eV": 0.9}, "path": {"about": "From above to below, in r²SCAN+rVV10, without the finer mesh. Energies count from the landing from above, and the images' include the smearing's entropy.", "steps": [{"minimum_eV": 0.0, "height_A": 0.63, "nearest_neighbours_A": {"Se": [2.66], "W": [3.01, 3.01, 3.12, 3.12, 3.12, 3.12]}}, {"hop": "climbed", "top_eV": 0.18, "images_height_A": [0.63, 0.67, -0.22, -0.68, -0.63], "images_eV": [0.0, 0.1, 0.18, 0.11, 0.0], "images_cell_moment_muB": [2.0, 2.0, 2.0, 2.0, 2.0]}, {"minimum_eV": 0.0, "height_A": -0.63, "nearest_neighbours_A": {"Se": [2.66], "W": [3.01, 3.01, 3.12, 3.12, 3.12, 3.12]}}], "crosses_this_far_from_the_axis_A": 0.0, "higher_paths_tops_eV": [0.33]}, "structures": {"about": "Cartesian positions in Å, from r²SCAN+rVV10, of the guest and of 24 of the sheet's atoms about its way.", "cell": [[14.846, 8.572, 0.0], [-14.846, 8.572, 0.0], [0.0, 0.0, 17.0]], "empty": ["W 3.24 -0.38 0.00", "Se 4.90 -1.01 1.70", "Se 4.90 -1.01 -1.70", "Se -2.94 1.70 1.58", "Se -2.94 1.70 -1.58", "W -1.34 2.98 0.00", "Se -1.60 4.74 1.70", "Se -1.60 4.74 -1.70", "W 1.35 2.98 0.00", "Se 2.91 1.67 1.58", "Se 2.91 1.67 -1.58", "Se 1.60 4.74 1.71", "Se 1.60 4.74 -1.71", "W -1.91 -2.66 0.00", "Se 0.01 -3.35 1.58", "Se 0.01 -3.35 -1.58", "W 1.95 -2.62 0.00", "Se 3.32 -3.74 1.70", "Se 3.32 -3.74 -1.70", "Se -3.31 -3.75 1.71", "Se -3.31 -3.75 -1.71", "Se -4.90 -0.99 1.70", "Se -4.90 -0.99 -1.70", "W -3.25 -0.33 0.00"], "landing_from_above": ["Hf 0.00 0.00 0.66", "W 3.04 -0.20 -0.05", "Se 4.80 -0.93 1.62", "Se 4.82 -0.93 -1.69", "Se -1.98 1.14 2.00", "Se -2.98 1.72 -1.54", "W -1.25 2.66 0.03", "Se -1.63 4.58 1.65", "Se -1.60 4.60 -1.63", "W 1.33 2.73 -0.05", "Se 2.85 1.64 1.67", "Se 3.00 1.74 -1.68", "Se 1.58 4.62 1.63", "Se 1.57 4.67 -1.67", "W -1.70 -2.52 -0.05", "Se 0.00 -3.29 1.67", "Se -0.01 -3.46 -1.68", "W 1.69 -2.53 -0.05", "Se 3.20 -3.69 1.62", "Se 3.22 -3.71 -1.69", "Se -3.21 -3.68 1.63", "Se -3.26 -3.69 -1.67", "Se -4.78 -0.88 1.65", "Se -4.79 -0.91 -1.63", "W -2.93 -0.25 0.03"], "top_of_the_path": ["Hf 0.00 0.00 -0.22", "W 3.05 -0.22 0.01", "Se 4.82 -0.95 1.66", "Se 4.82 -0.95 -1.65", "Se -2.96 1.71 1.66", "Se -2.92 1.69 -1.67", "W -1.34 2.76 0.01", "Se -1.59 4.65 1.66", "Se -1.59 4.64 -1.65", "W 1.34 2.76 0.01", "Se 2.96 1.71 1.66", "Se 2.92 1.69 -1.67", "Se 1.59 4.65 1.66", "Se 1.59 4.64 -1.65", "W -1.72 -2.53 0.01", "Se 0.00 -3.41 1.66", "Se 0.00 -3.37 -1.67", "W 1.72 -2.53 0.01", "Se 3.23 -3.70 1.66", "Se 3.23 -3.70 -1.65", "Se -3.23 -3.70 1.66", "Se -3.23 -3.70 -1.65", "Se -4.82 -0.95 1.66", "Se -4.82 -0.95 -1.65", "W -3.05 -0.22 0.01"]}, "notes_on_the_results": {"doubts": ["The finer k-mesh moved r²SCAN+rVV10's barrier from 0.18 to 0.10 eV, so it probably depends on the cell's size too."]}, "run_times": ["relaxation with r²SCAN+rVV10 in our DFT code (3 atoms): 8 s on 8 vCPUs (AMD EPYC).", "starting structures, relaxed by the learned potential PET-MAD-S 1.6 (74 atoms): 56 s on 4 vCPUs (AMD EPYC).", "r²SCAN+rVV10 relaxations in our DFT code, with searches for lower electronic states, 25 runs (74 to 75 atoms): 590 to 2,023 s each on 16 vCPUs (AMD EPYC, AMD EPYC 9755, Intel Xeon).", "a search for resting places and paths, by the learned potential PET-MAD-S 1.6 (75 atoms): 138 s on 8 vCPUs (Intel Xeon).", "r²SCAN+rVV10 climbing elastic band in our DFT code, with a search for lower electronic states at its top, 2 runs (75 atoms): 1,061 to 6,911 s each on 16 vCPUs (AMD EPYC, Intel Xeon).", "single points in our DFT code, with searches for lower electronic states, by r²SCAN+rVV10, rev-vdW-DF2, RPBE, 7 runs (1 to 75 atoms): 75 to 2,906 s each on 16 vCPUs (AMD EPYC, AMD EPYC 9755, Intel Xeon 6975P-C).", "HSE06+rVV10 single point in our DFT code, started from r²SCAN+rVV10's, with searches for lower electronic states, 2 runs (75 atoms): 50 to 72 s each on one H100.", "single points in our DFT code, with searches for lower electronic states, by r²SCAN+rVV10 (74 atoms): 1,195 s on 16 vCPUs (Intel Xeon Platinum 8488C).", "HSE06+rVV10 single point in our DFT code, started from r²SCAN+rVV10's, with searches for lower electronic states, 2 runs (1 to 74 atoms): 18 to 120 s each on one H200.", "r²SCAN+rVV10 relaxation of the solid metal in our DFT code (2 atoms): 29 s on 8 vCPUs (AMD EPYC)."]}